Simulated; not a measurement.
{"formula": "Pb3Zr2TiO9", "space_group": "P3m1", "property": "large polarons", "method": {"name": "r²SCAN, by Fröhlich's model and Feynman's solution of it, from the band masses, the Born charges and the vibrations at Γ", "program": "dft", "known_error": "In our tests on six simple semiconductors and halides, the electrons' coupling lay within 20% of the value that follows from measurements in five (listed by Devreese, arXiv:cond-mat/0004497) and was half of it in CuCl (whose measured phonon we took from memory), and holes, edges of d or f bands and compounds of Pb, Bi or Po weren't tested."}, "notes": ["Spin–orbit coupling is left out. Where an edge is made of the levels of Pb, other than s levels, it can change that carrier's mass severalfold, and the other values change with the mass.", "Masses are in electron masses, at the polar phonons' energy from each band edge, and α is the Fröhlich coupling. The model leaves out short-range forces, which can trap a carrier whatever its α.", "The remaining notes are on the crystal's structure and ground state.", "In a wide-gap oxide of Ti, V, Nb, Ta, Mo or W, the gap in r²SCAN is typically 0 to 15% below the measured edge of absorption, by our tests.", "With spin–orbit coupling a gap in r²SCAN is usually too narrow, so it needn't be nearer the real one than the gap without."], "values": {"electron_frohlich_coupling": 3.71, "electron_polaron_binding_meV": 232, "electron_polaron_mass_m_e": 5.7, "hole_frohlich_coupling": 2.45, "hole_polaron_binding_meV": 150, "hole_polaron_mass_m_e": 1.5, "mean_longitudinal_polar_phonon_meV": 59}, "structure": {"cell": {"a": 5.787, "c": 7.201}, "sites": [["Pb", "1a", 0, 0, 0], ["Pb", "1b", "1/3", "2/3", 0.3345], ["Pb", "1c", "2/3", "1/3", 0.6543], ["Zr", "1a", 0, 0, 0.535], ["Zr", "1b", "1/3", "2/3", 0.88], ["Ti", "1c", "2/3", "1/3", 0.2056], ["O", "3d", 0.1593, 0.8407, 0.7409], ["O", "3d", 0.4997, 0.5003, 0.0823], ["O", "3d", 0.8225, 0.1775, 0.3996]], "relaxed_in": "r²SCAN", "starting_structure": "a calculated one from the Materials Project"}, "ground_state": {"method": "r²SCAN", "program": "dft", "energy_above_hull_meV_per_atom": 36, "magnetic_order": "none"}, "notes_on_the_results": {"notes": ["ε∞ is 5.87 and ε₀ is 101, and 1/ε∞ − 1/ε₀, as a mean over directions, is 0.159. The longitudinal polar modes that screen most lie between 28 and 85 meV. One mean stands for them only roughly.", "Electrons, at Γ: the conductivity mass is 2.4, and α uses ⟨√m⟩² = 2.2, over 2 bands. Summed over the polar modes, α is 3.71, and with a mean phonon of 59 meV the length √(ħ/2mω) is 5.4 Å. The polaron is bound by 232 meV, and its mass is 5.7. The bands' mixing, which is left out, would make the polaron heavier. By direction and band, the masses run from about 0.86 to 5.7 or more, so one mass stands for them only roughly. So heavy a carrier, with so short a length, may really be a small polaron, which this model doesn't describe. Another valley at L, 0.08 eV further from the gap, is left out.", "Holes, at L: the conductivity mass is 0.80, and α uses ⟨√m⟩² = 0.94. Summed over the polar modes, α is 2.45, and with a mean phonon of 59 meV the length √(ħ/2mω) is 8.3 Å. The polaron is bound by 150 meV, and its mass is 1.5. With the band's anisotropy, the coupling is taken to add to the polaron's mass as α = 3.03 would in a round band. By direction and band, the masses run from about 0.36 to 1.9 or more, so one mass stands for them only roughly.", "The remaining notes are on the crystal's structure and ground state.", "Another structure of this formula, one from the Materials Project in space group Cm, lies 9 meV per atom below the crystal."]}, "run_times": {"this_property": ["r²SCAN DFPT Γ-point phonons, permittivity and Born charges with their ground state (15 atoms, 4×4×4 k-mesh, further k-points of its own for the field's response): 24 s on 16 vCPUs (AMD EPYC 9R45).", "r²SCAN DFPT Γ-point phonons with their ground state (15 atoms, 240 k-points): 3.0 min on 4 vCPUs (AMD EPYC).", "r²SCAN single point with band energies, 3 runs (15 atoms, 4×4×4 k-mesh): from 11 s (bands at 6 k-points) to 31 s (bands at 56 k-points) on 4 vCPUs (Intel Xeon), summing to 54 s.", "r²SCAN single point with band energies (15 atoms, 4×4×4 k-mesh, bands at 98 k-points): 13 s on 16 vCPUs (AMD EPYC).", "Together these used 26 vCPU-minutes."]}}